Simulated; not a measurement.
{"material": "amorphous C₅₃H₄₇ at 1.738 g/cm³", "family": "covalent amorphous films", "design": {"base": "C", "second": "H", "second_percent": 47, "third": null, "third_percent": 0, "fourth": null, "fourth_percent": 0, "packing": 75}, "nominal_atomic_percent": {"C": 53.0, "H": 47.0}, "method": "One cell of this glass, which learned potentials quenched from the melt and DFT then relaxed. One cell's values scatter about the glass's. Springs hindered gas molecules from forming while it was hot, and where there is Si they also hinder any O from bonding to C or H. The density is an input. So fast a quench leaves far more dangling bonds than a real film has, and the composition may really crystallise or unmix. VASP then calculated the cells in r²SCAN+rVV10 at one k-point, without spin. A cell counts as relaxed if no force is over 0.15 eV/Å. A learned potential proposes how the ions follow a strain or a field, and directions in which it slides are pinned. That can leave one cell's modulus a fifth too high. The moduli are Voigt's averages, an upper bound. Neighbours are counted within 0.4 Å of the sum of their covalent radii but not across four-membered rings, and their means are over the atoms other than hydrogen. The mean bond length averages each kind of bond's median, and leaves out bonds to hydrogen. The formation energy is from the elements' crystals and molecules, whose runs had their own cutoff and k-meshes, with no correction. The electrons' responses are plain r²SCAN's. The spectrum is of independent electrons on a finer mesh, with the empty bands raised by HSE06's shift. The index is at 633 nm, from ε∞ in a finite field, with that spectrum's dispersion. A defect's absorption can pull a cell's index below √ε∞.", "check_against_measurements": {"summary": "Against measurements on deposited films, at their measured densities, this method's mean error, and its root-mean-square error in a change, were: Young's modulus 15% high and 31% (9 cases, and 4 with no value); index 31% high and 76% (10 cases, and 7 with no value); dielectric constant κ 4% low and 23% (13 cases, and 1 with no value). Over amorphous materials of all sorts, they were 1% high and 2% for 50 bond lengths, and 1% high and 13% for 53 coordination numbers. The index did no better than predicting no change. No formation energy or thermal conductivity was compared.", "properties": {"Young's modulus": {"bar": "missed, with an error in a change of 31%, against a bar of 22% and 143% for predicting no change", "least_change_taken_as_resolved": "37%"}, "dielectric constant κ": {"bar": "missed, with an error in a change of 23%, against a bar of 15% and 40% for predicting no change", "least_change_taken_as_resolved": "27%"}, "mean bond length": {"bar": "missed, with an error in a change of 2.7% among films, against a bar of 2% and 22% for predicting no change", "least_change_taken_as_resolved": "4%"}, "mean coordination number": {"bar": "missed, with an error in a change of 13% (15% among films), against a bar of 10% and 69% for predicting no change", "least_change_taken_as_resolved": "17%"}}, "failed": {"refractive index": "an error in a change of 76%, against a bar of 3.5% and 18% for predicting no change"}}, "atoms_in_the_cell": {"C": 79, "H": 70}, "density_g_per_cm3": 1.738, "youngs_modulus_gpa": 103.433, "mean_coordination": 3.443, "mean_bond_length_angstrom": 1.474, "formation_energy_ev_per_atom": 0.062, "pressure_gpa": 7.458, "bulk_modulus_gpa": 87.025, "shear_modulus_gpa": 39.723, "failures": [], "structure_from_the_learned_potential": {"cubic_cell_side_angstrom": 9.913, "positions_angstrom": {"C": [[9.816, 3.18, 8.097], [7.554, 8.536, 5.005], [9.136, 2.103, 7.292], [5.662, 1.696, 4.559], [5.376, 2.951, 4.008], [7.363, 0.851, 0.18], [2.387, 6.925, 9.063], [8.474, 8.532, 2.702], [7.004, 5.239, 9.678], [5.053, 0.498, 4.185], [2.095, 3.1, 3.523], [1.556, 4.869, 0.276], [2.527, 8.354, 8.555], [2.117, 2.267, 1.144], [2.397, 9.661, 6.231], [9.583, 0.154, 8.935], [5.228, 4.726, 7.043], [6.662, 1.572, 5.648], [3.031, 9.885, 0.676], [3.611, 8.653, 1.362], [5.526, 6.138, 1.601], [2.152, 9.487, 9.417], [3.775, 8.884, 2.841], [5.627, 4.129, 4.697], [7.998, 9.381, 3.863], [8.738, 0.829, 0.066], [4.901, 2.76, 8.562], [9.284, 7.191, 7.31], [2.489, 8.397, 7.029], [1.036, 0.313, 9.492], [5.041, 6.451, 5.347], [6.161, 2.626, 6.536], [0.997, 1.204, 0.745], [1.491, 6.34, 9.906], [9.528, 1.398, 1.07], [4.952, 8.505, 0.739], [6.282, 0.731, 7.817], [2.977, 2.81, 0.093], [5.499, 5.552, 4.205], [4.918, 6.083, 6.643], [1.735, 6.542, 4.873], [6.667, 0.348, 6.556], [4.458, 6.934, 7.806], [2.607, 2.682, 6.293], [6.49, 0.035, 9.137], [9.549, 0.683, 7.505], [3.452, 6.156, 8.558], [6.825, 1.585, 1.242], [1.197, 5.596, 2.629], [4.196, 0.682, 0.011], [8.858, 4.331, 8.324], [3.614, 4.818, 8.817], [2.73, 4.129, 9.642], [0.156, 6.595, 2.145], [2.067, 4.182, 4.377], [1.271, 9.775, 5.212], [7.017, 8.934, 6.172], [1.629, 5.43, 3.927], [1.854, 3.307, 2.169], [6.125, 5.114, 0.956], [3.809, 8.278, 7.673], [1.513, 4.576, 1.74], [4.067, 2.07, 9.502], [4.705, 5.764, 2.843], [2.464, 4.082, 5.805], [2.179, 0.855, 1.56], [8.994, 2.064, 2.148], [5.762, 7.444, 0.963], [8.803, 5.744, 2.127], [9.761, 7.794, 3.033], [7.843, 4.027, 9.389], [4.293, 0.309, 3.113], [0.457, 7.105, 0.721], [5.806, 3.885, 6.091], [5.22, 9.684, 9.854], [5.811, 2.079, 7.753], [8.961, 4.399, 5.063], [7.629, 2.205, 2.181], [4.668, 4.111, 8.188]], "H": [[9.258, 2.313, 6.23], [0.644, 0.554, 7.16], [8.962, 4.784, 1.654], [0.46, 9.082, 5.405], [9.396, 5.227, 8.61], [4.48, 8.172, 3.259], [8.873, 6.501, 6.584], [0.83, 0.855, 5.157], [9.747, 4.264, 5.791], [7.011, 9.006, 8.941], [0.672, 8.506, 2.984], [8.924, 0.055, 6.885], [2.064, 7.511, 6.627], [8.336, 4.581, 7.402], [2.037, 0.626, 2.601], [6.708, 7.496, 0.438], [7.679, 7.467, 4.881], [2.645, 6.401, 5.441], [2.775, 2.632, 7.363], [2.993, 7.771, 1.204], [4.2, 4.825, 2.614], [9.349, 9.002, 8.897], [6.529, 5.883, 3.981], [0.903, 6.58, 5.573], [4.126, 1.127, 2.437], [3.395, 4.618, 5.93], [6.799, 8.164, 6.901], [1.806, 7.5, 4.387], [2.406, 2.131, 3.885], [8.808, 5.462, 4.912], [7.216, 3.193, 9.103], [9.512, 8.134, 6.836], [5.974, 4.108, 1.332], [4.881, 2.989, 3.046], [5.271, 9.558, 4.81], [0.82, 3.521, 7.63], [0.77, 8.147, 0.769], [7.662, 1.759, 5.234], [6.422, 5.482, 8.791], [8.779, 0.17, 4.178], [0.271, 6.775, 7.747], [9.623, 2.478, 2.918], [0.655, 4.416, 9.766], [3.428, 2.165, 5.799], [8.353, 3.701, 0.377], [2.827, 8.692, 3.351], [1.75, 4.634, 6.421], [7.683, 6.084, 9.785], [9.427, 7.126, 0.159], [8.594, 9.145, 1.814], [8.081, 2.198, 7.495], [7.183, 0.094, 3.509], [4.423, 9.161, 7.601], [2.413, 0.569, 6.939], [8.041, 3.96, 5.419], [1.644, 9.56, 4.221], [8.534, 7.339, 8.086], [8.447, 5.558, 3.128], [1.69, 2.149, 6.081], [9.26, 3.948, 4.126], [7.19, 2.802, 2.957], [3.892, 6.456, 3.024], [0.202, 2.774, 9.062], [4.818, 7.479, 5.096], [9.684, 7.462, 4.064], [8.026, 6.271, 1.612], [5.336, 7.053, 8.461], [3.341, 9.775, 5.699], [7.665, 7.839, 2.491], [5.762, 1.686, 1.34]]}}, "structure_relaxed_by_dft": {"cubic_cell_side_angstrom": 9.913, "positions_angstrom": {"C": [[9.846, 3.195, 8.074], [7.593, 8.527, 5.026], [9.17, 2.126, 7.25], [5.668, 1.653, 4.549], [5.393, 2.916, 4.007], [7.361, 0.867, 0.208], [2.382, 6.939, 9.052], [8.45, 8.539, 2.705], [7.022, 5.236, 9.675], [5.081, 0.446, 4.168], [2.093, 3.116, 3.529], [1.55, 4.877, 0.271], [2.525, 8.365, 8.544], [2.119, 2.277, 1.151], [2.406, 9.665, 6.195], [9.575, 0.189, 8.919], [5.236, 4.712, 7.048], [6.656, 1.544, 5.674], [3.026, 9.885, 0.676], [3.593, 8.638, 1.363], [5.522, 6.107, 1.601], [2.148, 9.502, 9.411], [3.708, 8.854, 2.85], [5.646, 4.102, 4.701], [8.012, 9.387, 3.885], [8.734, 0.865, 0.065], [4.912, 2.75, 8.592], [9.304, 7.199, 7.313], [2.49, 8.406, 7.016], [1.033, 0.331, 9.482], [5.051, 6.44, 5.335], [6.165, 2.604, 6.557], [0.998, 1.213, 0.75], [1.476, 6.356, 9.893], [9.53, 1.414, 1.081], [4.948, 8.493, 0.765], [6.298, 0.71, 7.847], [2.977, 2.816, 0.102], [5.506, 5.531, 4.202], [4.93, 6.083, 6.633], [1.724, 6.559, 4.876], [6.682, 0.324, 6.581], [4.466, 6.936, 7.793], [2.611, 2.706, 6.3], [6.5, 0.025, 9.176], [9.572, 0.703, 7.481], [3.446, 6.158, 8.555], [6.829, 1.591, 1.282], [1.179, 5.614, 2.619], [4.209, 0.683, 0.05], [8.881, 4.342, 8.316], [3.62, 4.822, 8.817], [2.73, 4.129, 9.64], [0.136, 6.606, 2.126], [2.059, 4.203, 4.38], [1.258, 9.798, 5.197], [7.049, 8.914, 6.196], [1.613, 5.449, 3.921], [1.858, 3.321, 2.172], [6.123, 5.088, 0.94], [3.813, 8.281, 7.66], [1.494, 4.585, 1.739], [4.081, 2.066, 9.519], [4.702, 5.724, 2.846], [2.45, 4.11, 5.813], [2.173, 0.862, 1.565], [9.007, 2.066, 2.175], [5.756, 7.426, 0.991], [8.781, 5.754, 2.116], [9.743, 7.804, 3.017], [7.866, 4.024, 9.378], [4.259, 0.27, 3.136], [0.418, 7.108, 0.692], [5.812, 3.87, 6.099], [5.226, 9.676, 9.888], [5.813, 2.059, 7.771], [8.955, 4.424, 5.07], [7.641, 2.219, 2.216], [4.683, 4.109, 8.201]], "H": [[9.31, 2.337, 6.187], [0.678, 0.569, 7.16], [8.93, 4.812, 1.597], [0.459, 9.084, 5.38], [9.414, 5.243, 8.609], [4.386, 8.117, 3.274], [8.91, 6.529, 6.556], [0.805, 0.878, 5.183], [9.764, 4.282, 5.776], [7.036, 8.994, 9.005], [0.652, 8.525, 2.965], [8.96, 0.067, 6.851], [2.06, 7.517, 6.619], [8.357, 4.6, 7.395], [2.028, 0.644, 2.611], [6.709, 7.48, 0.466], [7.742, 7.457, 4.896], [2.678, 6.449, 5.384], [2.781, 2.659, 7.372], [2.98, 7.754, 1.179], [4.21, 4.777, 2.615], [9.326, 9.036, 8.89], [6.536, 5.859, 3.959], [0.935, 6.535, 5.631], [4.054, 1.112, 2.497], [3.37, 4.666, 5.945], [6.829, 8.137, 6.923], [1.725, 7.532, 4.41], [2.387, 2.14, 3.898], [8.847, 5.489, 4.884], [7.233, 3.199, 9.073], [9.54, 8.158, 6.872], [5.968, 4.072, 1.297], [4.871, 2.967, 3.054], [5.323, 9.494, 4.773], [0.851, 3.548, 7.612], [0.696, 8.162, 0.726], [7.665, 1.719, 5.267], [6.459, 5.49, 8.779], [8.806, 0.171, 4.188], [0.284, 6.772, 7.762], [9.649, 2.463, 2.949], [0.654, 4.426, 9.744], [3.441, 2.203, 5.8], [8.375, 3.677, 0.364], [2.732, 8.674, 3.313], [1.722, 4.652, 6.43], [7.695, 6.091, 9.801], [9.386, 7.071, 0.127], [8.545, 9.148, 1.808], [8.109, 2.222, 7.439], [7.189, 0.115, 3.565], [4.433, 9.161, 7.564], [2.446, 0.582, 6.899], [8.029, 4.038, 5.476], [1.613, 9.627, 4.188], [8.535, 7.323, 8.076], [8.45, 5.525, 3.12], [1.696, 2.161, 6.088], [9.194, 3.923, 4.137], [7.205, 2.813, 3.001], [3.878, 6.409, 3.019], [0.238, 2.776, 9.034], [4.814, 7.466, 5.069], [9.678, 7.462, 4.051], [7.988, 6.3, 1.641], [5.343, 7.05, 8.454], [3.339, 9.744, 5.634], [7.629, 7.844, 2.523], [5.761, 1.661, 1.408]]}}, "run_times": ["melt and quenches on learned NEPs in LAMMPS, and an anneal on PET-MAD-S 1.6, 6 runs (149 atoms): 6,809 to 8,679 s each on 4 vCPUs (AMD EPYC).", "r²SCAN+rVV10 relaxation in VASP, 5 runs (149 atoms): 327 to 1,593 s each on 16 vCPUs (AMD EPYC).", "r²SCAN response to a field in VASP (149 atoms): 822 s on 16 vCPUs (Intel Xeon).", "r²SCAN+rVV10 force constants in VASP (149 atoms): 465 s on 16 vCPUs (AMD EPYC).", "r²SCAN+rVV10 elastic constants in VASP, 5 runs (149 atoms): 522 to 745 s each on 16 vCPUs (Intel Xeon).", "HSE06 levels in VASP, 3 runs (149 atoms): 62 to 321 s each on 16 vCPUs (AMD EPYC, Intel Xeon).", "r²SCAN optical spectrum in VASP, 3 runs (149 atoms): 315 to 590 s each on 16 vCPUs (Intel Xeon).", "r²SCAN response to a field in VASP, with no result, 2 runs: 43 to 1,941 s each on 16 vCPUs (Intel Xeon)."]}